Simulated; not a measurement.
{"formula": "LaY4", "space_group": "I4/m", "property": "Bader charges", "method": {"name": "r²SCAN, with Bader's analysis of the density", "program": "our DFT code", "known_error": "In our tests on over 100 crystals, our DFT code's and VASP's mean charges of an element differed by 0.01 e in the median, and by about 0.3 e at most, in perchlorates, where our DFT code's match a calculation with all the electrons."}, "notes": ["A Bader charge is not an oxidation state: in a salt it's usually smaller, and in an alloy it also counts how the atoms share the space.", "Our own script averages the atoms' charges, and gives any maximum of the density on a bond between two like atoms of a non-metal or metalloid to those atoms."], "caution": "Some of these results are doubtful; see the notes after them.", "values": {"mean_charges_e": null}, "structure": {"cell": {"a": 8.145, "c": 5.184}, "sites": [["La", "2a", 0, 0, 0], ["Y", "8h", 0.2007, 0.4008, 0]], "relaxed_in": "r²SCAN", "starting_structure": "a calculated one from the Alexandria database"}, "ground_state": {"method": "r²SCAN", "program": "our DFT code", "energy_above_hull_meV_per_atom": 75, "magnetic_order": "antiferromagnetic"}, "notes_on_the_results": {"notes": ["A run for this analysis departs from the ground state's: a moment differs by 0.19 μB. So one of the two isn't converged, or they are in different states. For that reason its figures, which follow, don't count as the crystal's values.", "The density has maxima away from the nuclei, whose 0.54 electrons per formula unit belong to no atom.", "Some are so faint that a small change of the density could remove them. La has −0.13 e with them and about −0.25 without and Y has +0.17 e with them and about +0.06 without, so these charges are not settled.", "The atoms' regions have mean volumes, in Å³, of: La 37.9 and Y 32.1. They leave out 3% of the cell, where the density is under 0.001 electrons per bohr³ or belongs to no atom.", "The remaining notes are on the crystal's structure and ground state.", "Another structure of this formula, one from Alexandria in space group R-3m, lies 29 meV per atom below the crystal.", "DFT often gives a metal weak moments that the real one lacks, so this one's may not be real.", "In its magnetic order, a distortion strains the crystal by up to 0.6%, which is averaged out in the structure that is given."]}, "run_times": {"this_property": ["Our DFT code, r²SCAN single point with Bader charges, 2 runs (5 atoms, 500 k-points, spin-polarised): 56 s to 2.5 min each on 16 vCPUs."]}}